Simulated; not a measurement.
{"formula": "AgAlP2Se6", "space_group": "C2", "property": "band gap", "method": {"name": "HSE06, without phonons or spin–orbit coupling, but for the values that name the coupling", "program": "dft", "known_error": "In our tests on 80 compounds of Cu or Ag, HSE06 missed the measured gap by 0.35 eV on average, and was usually too narrow."}, "notes": ["Coordinates of k are in the reciprocal axes of the conventional cell."], "values": {"band_gap_eV": 1.99, "gap_type": "indirect", "valence_top_at": "zone-boundary point k = (0, 1, 0)", "conduction_bottom_at": "Γ", "least_direct_gap_eV": 2.28, "least_direct_gap_at": "Γ", "band_gap_with_spin_orbit_eV": 1.98}, "measured": ["Measured on AgAlP2Se6 (monoclinic): band gap 2.42 eV."], "structure": {"cell": {"a": 6.341, "b": 10.994, "c": 7.059, "beta": 106.72}, "sites": [["Ag", "2a", 0, 0, 0], ["Al", "2a", 0, 0.6662, 0], ["P", "4c", 0.0528, 0.3334, 0.1644], ["Se", "4c", 0.2189, 0.5093, 0.2535], ["Se", "4c", 0.225, 0.6756, 0.7502], ["Se", "4c", 0.2465, 0.8146, 0.2508]], "relaxed_in": "r²SCAN+rVV10", "starting_structure": "a calculated one from the Materials Project"}, "ground_state": {"method": "r²SCAN+rVV10", "program": "dft", "energy_above_hull_meV_per_atom": 0, "band_gap_eV": 1.46, "magnetic_order": "none"}, "notes_on_the_results": {"notes": ["The gap with spin–orbit coupling is HSE06's, less the 0.01 eV that the coupling takes from the gap in r²SCAN on this structure."]}, "run_times": {"this_property": ["HSE06 single point with band energies (10 atoms, 80 k-points, bands at 7 k-points): 46 s on 16 vCPUs (AMD EPYC).", "r²SCAN single point, 2 runs (10 atoms): 11 s (45 k-points) and 34 s (180 k-points) on 4 vCPUs (AMD EPYC).", "r²SCAN single point with band energies (10 atoms, 45 k-points, bands at 108 k-points): 12 s on 16 vCPUs (AMD EPYC).", "r²SCAN single point with band energies, 2 runs (10 atoms, 45 k-points): 12 s (bands at 10 k-points) and 15 s (bands at 20 k-points) on 4 vCPUs (AMD EPYC).", "r²SCAN+SOC single point with band energies (10 atoms, 45 k-points, with a search for the band edges over many further k-points): 42 s on 16 vCPUs (AMD EPYC).", "Together these used 31 vCPU-minutes.", "Of these, the runs added for a study of the band edges with spin–orbit coupling (methods run: r²SCAN, r²SCAN+SOC) used 19 vCPU-minutes.", "A calculation may also rest on runs that weren't added for it."]}}